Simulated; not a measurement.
{"formula": "PaOCl2", "space_group": "Pbam", "property": "band gap", "method": {"name": "HSE06, without phonons or spin–orbit coupling", "program": "dft", "known_error": "We have no test on such magnets, and in our tests on four magnetic dioxides of actinides HSE06 missed the measured gap by 0.3 eV on average."}, "notes": ["HSE06's band edges were sought on its k-mesh, at points where the ground state's bands lie at or near their edges, and where its own levels pointed to a narrower gap. So a place that symmetry doesn't fix is usually taken from those bands, and is only rough.", "Spin–orbit coupling, which is left out, splits a partly filled f shell, and may change this gap markedly.", "Coordinates of k are in the reciprocal axes of the conventional cell.", "The remaining notes are on the crystal's structure and ground state.", "Few compounds of Pa have been made, so a missing competing phase is likelier than usual.", "A partly filled 5f shell has several states in r²SCAN, and a calculation can end in one that is up to 0.1 eV per atom above the lowest, with another gap and another ranking of the magnetic orders.", "r²SCAN puts the filled 5f levels of protactinium too high and the empty ones too low, so the real gap may be much wider than r²SCAN's, as it was by 1.5 to 2 eV in our tests of three dioxides.", "r²SCAN can choose the wrong magnetic order, or give one to a crystal that really has none."], "caution": "Some of these results are doubtful; see the notes after them.", "values": {"band_gap_eV": 2.49, "gap_type": "indirect, but nearly direct", "valence_top_at": "Γ", "conduction_bottom_at": "near k = (0, 0, 0.3)", "least_direct_gap_eV": 2.51, "least_direct_gap_at": "Γ", "band_gap_with_spin_orbit_eV": null, "sizes_of_the_largest_moments_within_atomic_spheres_μB": {"Pa": 0.79}}, "structure": {"cell": {"a": 15.507, "b": 18.087, "c": 4.01}, "sites": [["Pa", "4g", 0.1672, 0.2521, 0], ["Pa", "4g", 0.2166, 0.0285, 0], ["Pa", "4h", 0.1564, 0.6658, 0.5], ["O", "4g", 0.2379, 0.6509, 0], ["O", "4h", 0.2216, 0.2397, 0.5], ["O", "4h", 0.2281, 0.5581, 0.5], ["Cl", "4g", 0.0649, 0.5852, 0], ["Cl", "4g", 0.0737, 0.119, 0], ["Cl", "4g", 0.1355, 0.783, 0], ["Cl", "4g", 0.1754, 0.4054, 0], ["Cl", "4h", 0.0359, 0.2817, 0.5], ["Cl", "4h", 0.1208, 0.9568, 0.5]], "relaxed_in": "r²SCAN", "starting_structure": "a calculated one from the Materials Project"}, "ground_state": {"method": "r²SCAN", "program": "dft", "energy_above_hull_meV_per_atom": 0, "band_gap_eV": 0.48, "band_gap_with_spin_orbit_eV": 0.36, "magnetic_order": "antiferromagnetic"}, "notes_on_the_results": {"notes": ["HSE06's state is the lower of two that were found with the d or f orbitals filled differently, by 5 meV per atom.", "HSE06 with spin–orbit coupling isn't set up here for magnets. The change that the coupling makes in r²SCAN would leave a gap of 2.36 eV, but what it does to this partly filled shell there needn't hold in HSE06.", "The remaining notes are on the crystal's structure and ground state.", "The ground state's moments on protactinium are the spins alone, without the orbital moments that spin–orbit coupling brings. The real moments on protactinium, and their order, may be quite different, or they may vanish.", "The ground state's band edges weren't searched for again with spin–orbit coupling, so its gap with that may be too wide."]}, "run_times": {"this_property": ["HSE06 single point with band energies, 2 runs (48 atoms, 4 k-points, bands at 8 k-points, spin-polarised): 43 to 68 min each on 32 vCPUs (AMD EPYC).", "PBEsol+U single point, with its SCF unconverged, 2 runs (48 atoms, 4 k-points, spin-polarised): 9.9 to 18 min each on 4 vCPUs (AMD EPYC).", "PBEsol+U single point (48 atoms, 4 k-points, spin-polarised): 7.2 min on 16 vCPUs (AMD EPYC).", "PBEsol+U single point (48 atoms, 4 k-points, spin-polarised): 3.4 min on 4 vCPUs (AMD EPYC).", "PBEsol+U search for the lowest filling of the orbitals (48 atoms, 4 k-points, spin-polarised, light settings): 3.4 min on 16 vCPUs (AMD EPYC).", "Together these used 64 vCPU-hours."]}}